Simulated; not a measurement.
{"formula": "Mn7SiO12", "space_group": "I4_1/acd", "property": "the thermal expansion, the Grüneisen parameter, and the volume and bulk modulus when warm", "method": {"name": "quasi-harmonic phonons, starting from the crystal as relaxed in r²SCAN+U (U = 1.7 eV on Mn)", "program": "The DFT code; the learned potential PET-OMat", "settings": {"functional": "PBEsol", "axes": false}, "run_in": "PBEsol", "in_general": "Phonons at a few wavevectors are calculated with the crystal pulled and pushed, after relaxing it in the chosen functional. Grüneisen's relation gives the expansion, at the volume of 0 K. Further anharmonicity and magnetic disorder are left out. For 50 simple crystals at 300 K, PBEsol and r²SCAN were typically 5–10% off measurement, and one time in ten a quarter off (Adachi, 2009; Corruccini and Gniewek, 1961; others). The DFT code gives the forces and stresses. Our own scripts take the compliance and the phonons by finite differences, and sum over the modes. Learned potentials, on structures that they relaxed, usually guide the choice of wavevectors and swelling."}, "values": {"mean_linear_thermal_expansion_at_300_K_by_PBEsol_in_10⁻⁶/K": null, "mean_linear_thermal_expansion_from_300_to_1000_K_by_PBEsol_in_10⁻⁶/K": null, "mean_Grüneisen_parameter_at_300_K_by_PBEsol": null, "thermal_pressure_coefficient_at_300_K_by_PBEsol_in_MPa/K": null, "Reuss_bulk_modulus_at_300_K_by_PBEsol_in_GPa": null, "heat_capacity_at_constant_pressure_at_300_K_by_PBEsol_in_J/(K·mol_of_atoms)": null, "volume_at_300_K_with_vibrations_by_PBEsol_in_Å³_per_atom": null, "mean_linear_thermal_expansion_at_300_K_in_the_full_quasi-harmonic_approximation_by_PBEsol_in_10⁻⁶/K": null, "share_of_the_positive_part_of_the_expansion_at_300_K_that_modes_with_a_negative_Grüneisen_parameter_cancel_by_PBEsol_in_%": null}, "structure": {"origin_choice": 2, "cell": {"a": 9.469, "c": 18.76}, "sites": [["Mn", "8b", 0, 0.25, 0.125], ["Mn", "16c", 0, 0, 0], ["Mn", "16e", 0.0344, 0, 0.25], ["Mn", "16f", 0.2326, 0.4826, 0.125], ["Si", "8a", 0, 0.25, 0.375], ["O", "32g", 0.0791, 0.1351, 0.9249], ["O", "32g", 0.1049, 0.1022, 0.6953], ["O", "32g", 0.144, 0.0738, 0.057]], "relaxed_in": "r²SCAN+U (U = 1.7 eV on Mn)", "starting_structure": "a measured one from the Crystallography Open Database"}, "notes_on_the_results": {"notes": ["Thermal expansion, quasi-harmonic to first order, in the DFT code with PBEsol, after relaxing the crystal again in that method, to 10.32 Å³ per atom. Its largest moment there is 3.88 μB, where r²SCAN+U gave 4.21. The expansion isn't settled, since near the volume that zero-point motion gives the crystal there is an imaginary mode of 22i cm⁻¹ at the zone-boundary point q = (0, 0, 1), which has 96% of its kinetic energy on Mn. The energy's lowest curvature along any of the modes is −0.087 eV/Å², which here the atoms' finite shifts or the k-points could feign, so whether the crystal is unstable isn't known. Here q is in the reciprocal axes of the conventional cell."]}, "run_times": {"this_calculation": ["PBEsol single point, 65 runs (spin-polarised): from 45 s (80 atoms, 16 k-points) to 2.0 h (160 atoms, 18 k-points) on 16 vCPUs, summing to 34 h.", "PBEsol relaxation (80 atoms, 3×3×3 k-mesh, spin-polarised, 8 steps): 7.9 min on 16 vCPUs (Intel Xeon).", "The learned potential PET-OMat, relaxation, and quasi-harmonic phonons in supercells (80-atom unit cell): 4.5 min on 16 vCPUs (AMD EPYC).", "Together these used 553 vCPU-hours."]}}